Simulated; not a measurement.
{"formula": "Cu4CdZnSn2S8", "space_group": "P-42m", "property": "point defect", "of": {"defect": "Tb on Cd's site"}, "method": {"name": "HSE06 supercell at one k-point, with the atoms held where r²SCAN left them after a search in PBEsol, and corrected for its size, with the 4f electrons of Tb held in the core, as many as Tb³⁺ has", "program": "VASP 6.6.1, with our DFT code for the band gap and the permittivities, and pydefect 0.10.1 for the correction", "known_error": "This sort of defect wasn't checked systematically, but donors' levels deeper than 0.1 eV were 0.3 eV from measured ones on average, and anion vacancies' 0.5 eV; any level at which the 4f shell of Tb gains or loses an electron is missing, and so is any charge that needs one."}, "notes": ["Charges from +1 to −1 were calculated, in a supercell of 64 atoms whose images lie 11.0 Å apart. There, at one mean-value k-point, away from Γ, VASP relaxed 13 defect structures with PBEsol, and then, with r²SCAN, the best at each charge that the defect held. A relaxation stops, often at its first step in the second functional, once it is predicted to gain under 4 meV more in the first or 8 meV in the second, and that gain is counted. One that runs out of steps may have up to 50 meV left. The size correction (after Kumagai and Oba) uses a static permittivity of 11.0 to 11.5 by axis, from our DFT code's perturbation theory with r²SCAN. That functional gives this crystal a direct gap of only 0.31 eV, so the permittivity is a rough one, from a coarse k-mesh that avoids the points of high symmetry.", "The 4f electrons of Tb are held in the core, so any band edge, level or trapping that they would bring is left out.", "Only the nearest neighbours are listed, so longer bonds may be left out.", "A shallow level's depth isn't the hybrid's own, since the model takes its mass and permittivity from the study in r²SCAN.", "The remaining notes are on the crystal's structure and ground state.", "r²SCAN puts Cu's and Ag's filled d levels too high, so such a compound's gap is typically 0.6 to 1.1 eV too narrow, and can close."], "caution": "Some of these results are doubtful; see the notes after them.", "values": {"host_band_gap_eV": 1.14, "stable_charges": [1, 0], "transition_levels": [{"charges": "+1/0", "above_valence_band_eV": 1.12, "below_conduction_band_eV": 0.01, "kind": "shallow donor"}]}, "structure": {"cell": {"a": 5.488, "c": 10.894}, "sites": [["Cu", "4m", 0, 0.5, 0.256], ["Cd", "1a", 0, 0, 0], ["Zn", "1b", 0.5, 0.5, 0.5], ["Sn", "1c", 0, 0, 0.5], ["Sn", "1d", 0.5, 0.5, 0], ["S", "4n", 0.2569, 0.2569, 0.142], ["S", "4n", 0.2558, 0.2558, 0.6303]], "relaxed_in": "r²SCAN", "starting_structure": "a calculated one from the Materials Project"}, "ground_state": {"method": "r²SCAN", "program": "our DFT code", "energy_above_hull_meV_per_atom": 10, "magnetic_order": "none"}, "notes_on_the_results": {"notes": ["VASP then ran HSE06 on three of the defect's structures and on the perfect cell, with the atoms held. Those are the states that were stable in r²SCAN or might become so, and the hybrid hasn't tested any other charge. The valence-band top is the perfect cell's highest level, moved by r²SCAN's step from its k-point to the true top, and the gap of 1.1 eV is HSE06's by our DFT code. These values leave out spin–orbit coupling, which narrows the ground state's gap by 0.02 eV.", "As the Fermi level rises through the gap, the defect's charge goes from +1 to 0. (+1/0) is shallow: no deeper state of its electron was found, and a hydrogen-like model with a calculated band mass of 0.13 free-electron masses binds it by roughly 0.014 eV. No negative state was found to be stable in the gap (though the crossing (+1/−1) lies only 0.10 eV inside the conduction band).", "Counting from the valence-band top, the study from r²SCAN's energies, in the same gap, has (+1/0) shallow, about 0.014 eV from the conduction-band bottom by a hydrogen-like model.", "At a charge of +1, it has 4 S at 2.61 Å, where Cd had 4 S at 2.52 Å.", "In HSE06 some of the charge is in a band at a charge of 0, so that state is left out.", "These further numbers aren't settled. A state at a charge of 0 isn't counted, since some of the charge is in a band. If it is counted, then by HSE06's own states, at +1, 0 and −1, (+1/0) lies 0.46 eV inside the conduction band. The energy of so spread an electron depends on the cell. At its one k-point, the perfect crystal's lowest empty level lies 0.74 eV above the conduction-band bottom, and the electron gains up to 0.10 eV by exchange with itself."]}, "run_times": {"this_property": ["Our DFT code, r²SCAN single point (16 atoms, 36 k-points): 11 s on 4 vCPUs (Intel Xeon).", "Our DFT code, HSE06 single point with band energies (16 atoms, 75 k-points, bands at 4 k-points): 4.2 min on 16 vCPUs (Intel Xeon).", "Our DFT code, r²SCAN single point with band energies (16 atoms, 64 k-points, bands at 4 k-points): 12 s on 4 vCPUs (Intel Xeon).", "Our DFT code, r²SCAN DFPT permittivity and Born charges with their ground state (16 atoms, 32 k-points): 3.0 min on 16 vCPUs (Intel Xeon).", "Our DFT code, r²SCAN DFPT Γ-point phonons with their ground state (16 atoms, 32 k-points): 17 min on 16 vCPUs (Intel Xeon).", "pydefect, finite-size charge corrections, 15 runs: 2 to 4 s each on 4 vCPUs (AMD EPYC), summing to 43 s.", "Its runs, timed or not, include those on the perfect crystal, and the semilocal search for the defect's structures."]}}